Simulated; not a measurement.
{"formula": "Rh", "space_group": "Cmcm", "property": "orbital make-up of the electronic states", "method": {"name": "r²SCAN, with Löwdin's projections of the states", "program": "our DFT code", "known_error": "In our tests on 61 crystals, our DFT code and VASP agreed within 0.05 eV on a centre and 1 point on a share nine times in ten, but another choice of orbitals often changes a share by 10 to 60% of itself, and typically moves a centre by 0.1 eV, or by 0.3 for an early metal's d and 0.7 for a metal's p."}, "notes": ["Our DFT code projects the states on free atoms' orbitals, made orthogonal by Löwdin's method, and our own script averages over energy, so counts and shares are approximate.", "A shell's centre is the mean energy of the middle 80% of its filled states, over all its element's atoms, and its marks are the means around their 10% and 90% points. Its count includes its share of the bonds, so a formally empty shell has one too.", "Energies are from the Fermi level, and states are counted down to −12 eV. A shell may have gaps between its marks, so its centre is a mean and needn't be a level. Weight in a distant band can pull a mark far out, and the centre too.", "Densities of states are of both spins, and are converged to about 5%, except beside narrow peaks and in dips. Those at the Fermi level are averaged over about 0.1 eV, so beside a steep edge they take in its tail.", "The rest of the states lies in shells that aren't named, such as most elements' outer s, or in no orbital, as between the atoms. Most metals' empty p shells aren't projected on, so their neighbours' counts and shares take in part of that weight."], "caution": "The crystal's structure or ground state is in some doubt; see the notes after the results.", "values": {"filled_shells": {"Rh 4d": {"electrons_per_atom": 8.1, "centre_eV": -3.2, "lower_mark_eV": -5.6, "upper_mark_eV": -0.7}}, "states_at_the_fermi_level_per_eV_per_atom": 1.47, "mean_states_per_eV_per_atom_in_ranges_from_the_fermi_level": {"−1.5 to 0 eV": 1.19, "−0.3 to 0 eV": 1.31, "0 to 0.3 eV": 2.06, "0 to 1.5 eV": 1.08}, "shares_at_the_fermi_level_percent": {"Rh 4d": 97, "the rest": 3}, "states_at_the_fermi_level_per_eV_per_atom_of_its_element": {"Rh 4d": 1.42}}, "structure": {"cell": {"a": 2.683, "b": 9.9, "c": 8.372}, "sites": [["Rh", "4c", 0, 0.0244, 0.25], ["Rh", "4c", 0, 0.7567, 0.25], ["Rh", "8f", 0, 0.3713, 0.0189]], "relaxed_in": "r²SCAN", "starting_structure": "a calculated one from the Open Quantum Materials Database"}, "ground_state": {"method": "r²SCAN", "program": "our DFT code", "energy_above_hull_meV_per_atom": 107, "magnetic_order": "none"}, "notes_on_the_results": {"notes": ["Within 1.5 eV of the Fermi level the density of states, per eV and atom and averaged over about 0.1 eV, is highest (2.32) at +0.25 eV. It stays above half of that from −0.33 to +0.68 eV. Within 1.5 eV of the Fermi level it is lowest (0.23) at the upper end of that range.", "The remaining notes are on the crystal's structure and ground state.", "Another structure of this formula, a measured one (COD 9008482) in space group Fm-3m, lies 107 meV per atom below the crystal."]}, "run_times": {"this_property": ["Our DFT code, r²SCAN single point with density of states (8 atoms, 980 k-points, 5,000-point k-mesh for the density of states): 37 s on 16 vCPUs (Intel Xeon)."]}}